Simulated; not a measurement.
{"film": "amorphous In–Zn oxide (In:Zn = 1:2)", "defect": "an oxygen vacancy", "method": "Plane-wave PAW DFT in VASP 6.6.1, with the potentials In_d, Ga_d_GW, Zn, O and H, at 450 eV, in a periodic amorphous cell of about 72 metal atoms, made self-consistent at the one k-point (¼, ¼, ¼). Each run begins with a rough one in PBEsol, which in a charged cell gives a BRMIX warning, as it starts from neutral atoms. Every run is a single point at a structure that r²SCAN relaxed in our DFT code, in a cell that a learned potential had quenched. A defect's structure is a minimum from a search about one site. It needn't be the lowest there, nor its charge the stable one. The cell has one defect for about 100 O, and a uniform background cancels any charge. Its O are matched to the perfect film's by the least movement, which also names any vacant site, and a distance from the defect is from the nearest of that site and its H. r²SCAN and LAK are meta-GGAs, and HSE06 is a screened hybrid. A hyperfine coupling, as ESR or ENDOR sees it, is between the cell's one unpaired electron and a nucleus, with the atoms at rest, scalar relativity and no spin–orbit coupling. It has an isotropic (Fermi contact) part and a dipolar one, and its principal values include both. The core's polarisation is included for O, and left out for the metals. The nuclear g-factors are 5.586 for ¹H, −0.758 for ¹⁷O, 1.231 for ¹¹⁵In, 1.344 for ⁶⁹Ga and 0.350 for ⁶⁷Zn, from PySCF's table. An atom's spin is that within its own sphere, so the atoms' spins add up to less than one, and H's small sphere holds only about 37% of a neutral H atom's. The spread is the share of the atoms over which the spin lies, by the participation ratio of their spins' sizes. The pattern's standard deviation is that in field of all the ESR lines together, resolved splittings included, from the couplings of all the cell's In, Ga and H, taken as those isotopes, over all directions, at a g of 2 and in a much greater field. It isn't one line's width, and where one nucleus gives most of it, ESR may see separate lines. In, Ga and Zn count as bonded to O within 2.65, 2.35 and 2.5 Å, and to H within 2.45, 2.2 and 2.25, and H to O within 1.3.", "film's_making": "The film is modelled by 7 cubic, periodic and stoichiometric cells of 156 atoms, with no surface and no hydrogen of their own. A learned potential cooled each from a melt, at 10 K/ps from 1,900 to 700 K, at no pressure. 1 more of this film's cells was dropped for beginning to crystallise. r²SCAN relaxed the cells to zero pressure, though a cube keeps a shear stress of about 1 GPa, and aged them: it put a vacancy (neutral, and +2) or a proton at each O, or a hydride beside each metal atom, relaxed, undid that and relaxed again, and kept any form that was over 0.04 eV lower with no O–O or metal–metal bond. A wider search can still find lower ones. A sputtered or ALD film isn't made so, and its structure may differ.", "known_errors": "Such a form is almost never the stable one, and many sites have none. Of about 2,100, 99% lay over the mean of the two neighbouring charges in HSE06, and a neutral H atom by 1.7 to 3.2 eV. In eight small radicals in r²SCAN, each element's largest principal values were on average within 3% of those of PySCF with all electrons. In another, whose spin lies in a p orbital of O, r²SCAN's isotropic part there was 50% too large, and HSE06's 4%. At a Zn with spin in its d shell, the core's term that is left out can exceed the isotropic coupling. In six defects' cells in r²SCAN, four k-points moved the largest isotropic coupling by at most 3%, though in three the gap closed, so a larger cell, which wasn't tried, might not hold the electron so. LAK's and HSE06's values are at r²SCAN's structure, and would differ at their own. No second code has repeated a film.", "lab_check": "Against the largest principal values at ten nuclei, of interstitial Zn in ZnSe, H in CaF₂, muonium in MgO and the radicals ZnH, GaO and InO, HSE06's median miss was 5%, with eight within 30%, which passes our bars of 15% and three quarters. r²SCAN's was 5%, and LAK's 6%. But the only Ga and In among them, in GaO and InO, were 46 and 68% too small in HSE06, 30 and 44% in r²SCAN, and 10 and 12% in LAK. We found no measured coupling of a vacancy, or in a film.", "series": "Hyperfine couplings: oxygen vacancies in amorphous In–Zn oxide (In:Zn = 1:2)", "cell": {"name": "cell 6, site 135", "atoms_with_no_defect": "In24 Zn48 O84", "side_Å": 12.61, "film's_density_g/cm³": 6.17}, "charge": "+1", "metals_about_the_vacant_site_in_the_perfect_film": "InZn2", "atoms_within_4_Å_of_the_defect_or_described_below,_by_their_numbers_in_this_cell,_xyz_in_Å": "the vacant site: 0.00 0.00 0.00; Zn 44: 1.51 0.48 0.96; Zn 25: -1.44 0.07 1.26; In 1: 0.42 -1.59 -1.23; O 107: 1.35 -0.18 -2.60; O 96: 0.49 -2.95 0.30; O 106: -3.03 0.50 0.28; O 78: -1.20 1.65 -2.33; O 115: 1.39 -0.11 2.79; O 140: 3.03 0.94 -0.11; Zn 28: -0.15 2.94 -1.43; O 113: -1.25 -1.49 -2.66; O 81: 1.47 2.36 1.79; O 131: -1.47 1.87 2.32; O 77: -1.89 -1.27 2.55; Zn 34: -0.50 0.17 -3.39; Zn 42: -2.76 1.55 -1.36; Zn 39: 2.48 1.34 -2.23; Zn 58: -0.19 -0.90 3.55; O 83: 1.77 3.01 -1.52; Zn 57: -0.19 3.39 1.90; In 2: 2.78 3.10 0.36", "about_this_form": ["A wider search in r²SCAN has since found a lower form at this site and charge."], "electrons": "one more than O²⁻, OH⁻, H⁻ and H₂ need", "energy_over_the_mean_of_the_two_neighbouring_charges'_forms_in_HSE06_in_dft,_which_is_positive_if_this_form_is_never_the_stable_one_eV": 1.0, "spin's_spread": {"r²SCAN": 0.094, "LAK": 0.089, "HSE06": 0.076}, "atom_with_the_most_spin_in_its_sphere": {"r²SCAN": "O 96", "LAK": "O 96", "HSE06": "O 96"}, "nuclei,_which_are_any_H_and_the_atoms_with_the_most_spin_or_contact_density": [{"nucleus": "¹⁷O of atom 96", "neighbours_(and_how_many_O_each_metal_has)": "Zn at 1.93 Å (4 O), Zn at 1.96 Å (4 O), In at 2.05 Å (4 O)", "from_the_defect_Å": 3.01, "in_the_perfect_film": "Zn at 1.90 Å (4 O), Zn at 1.93 Å (4 O), In at 2.07 Å (5 O)", "moved_from_there_Å": 0.19, "spin_in_s,_p_and_d": {"r²SCAN": "0.006 0.076 0.000", "LAK": "0.006 0.080 0.000", "HSE06": "0.007 0.075 0.000"}, "isotropic_coupling_MHz": {"r²SCAN": -52.4, "LAK": -55.0, "HSE06": -55.3}, "principal_values_MHz": {"r²SCAN": [-37.5, -38.0, -81.5], "LAK": [-40.7, -41.2, -83.0], "HSE06": [-40.3, -40.8, -84.8]}}, {"nucleus": "⁶⁷Zn of atom 44", "neighbours": "O at 1.91, 1.93 and 2.05 Å; nearest metal Zn at 2.93 Å", "from_the_defect_Å": 1.86, "in_the_perfect_film": "O at 1.90, 1.94, 1.97 and 2.06 Å; nearest metal Zn at 2.92 Å", "moved_from_there_Å": 0.08, "spin_in_s,_p_and_d": {"r²SCAN": "0.023 0.036 0.013", "LAK": "0.023 0.038 0.012", "HSE06": "0.027 0.038 0.010"}, "isotropic_coupling_MHz": {"r²SCAN": 102, "LAK": 97, "HSE06": 113}, "principal_values_MHz": {"r²SCAN": [92, 98, 115], "LAK": [87, 93, 112], "HSE06": [103, 108, 127]}}, {"nucleus": "⁶⁷Zn of atom 25", "neighbours": "O at 1.91, 1.92 and 2.10 Å; nearest metal Zn at 2.78 Å", "from_the_defect_Å": 1.91, "in_the_perfect_film": "O at 1.88, 1.92, 1.94 and 2.28 Å; nearest metal Zn at 2.78 Å", "moved_from_there_Å": 0.15, "spin_in_s,_p_and_d": {"r²SCAN": "0.028 0.033 0.004", "LAK": "0.027 0.034 0.005", "HSE06": "0.031 0.034 0.003"}, "isotropic_coupling_MHz": {"r²SCAN": 126, "LAK": 117, "HSE06": 132}, "principal_values_MHz": {"r²SCAN": [119, 121, 138], "LAK": [110, 111, 131], "HSE06": [125, 127, 145]}}, {"nucleus": "¹¹⁵In of atom 1", "neighbours": "O at 2.05, 2.12, 2.17 and 2.20 Å; nearest metal Zn at 2.93 Å", "from_the_defect_Å": 2.05, "in_the_perfect_film": "O at 2.07, 2.07, 2.13, 2.22 and 2.22 Å; nearest metal Zn at 2.91 Å", "moved_from_there_Å": 0.03, "spin_in_s,_p_and_d": {"r²SCAN": "0.022 0.022 0.012", "LAK": "0.020 0.023 0.012", "HSE06": "0.027 0.025 0.013"}, "isotropic_coupling_MHz": {"r²SCAN": 643, "LAK": 560, "HSE06": 734}, "principal_values_MHz": {"r²SCAN": [608, 616, 705], "LAK": [523, 529, 628], "HSE06": [694, 700, 806]}}, {"nucleus": "¹⁷O of atom 115", "neighbours_(and_how_many_O_each_metal_has)": "Zn at 1.93 Å (4 O), Zn at 1.93 Å (3 O), Zn at 1.95 Å (4 O), Zn at 2.06 Å (4 O)", "from_the_defect_Å": 3.12, "in_the_perfect_film": "Zn at 1.92 Å (4 O), Zn at 1.93 Å (4 O), Zn at 1.97 Å (4 O), Zn at 2.02 Å (4 O)", "moved_from_there_Å": 0.08, "spin_in_s,_p_and_d": {"r²SCAN": "0.003 0.050 0.000", "LAK": "0.004 0.051 0.000", "HSE06": "0.004 0.046 0.000"}, "isotropic_coupling_MHz": {"r²SCAN": -28.9, "LAK": -31.4, "HSE06": -29.6}, "principal_values_MHz": {"r²SCAN": [-19.1, -19.2, -48.3], "LAK": [-21.9, -22.0, -50.2], "HSE06": [-20.3, -20.5, -48.0]}}, {"nucleus": "¹¹⁵In of atom 2", "neighbours": "O at 2.06, 2.08, 2.14, 2.22 and 2.25 Å; nearest metal Zn at 2.97 Å", "from_the_defect_Å": 4.18, "in_the_perfect_film": "O at 2.07, 2.07, 2.15, 2.19 and 2.25 Å; nearest metal Zn at 2.93 Å", "moved_from_there_Å": 0.03, "spin_in_s,_p_and_d": {"r²SCAN": "0.001 0.000 0.000", "LAK": "0.000 0.000 0.000", "HSE06": "0.001 0.000 0.000"}, "isotropic_coupling_MHz": {"r²SCAN": 16.5, "LAK": 10.6, "HSE06": 18.6}, "principal_values_MHz": {"r²SCAN": [15.9, 16.2, 17.2], "LAK": [10.0, 10.4, 11.2], "HSE06": [18.0, 18.3, 19.3]}}], "ESR_pattern's_standard_deviation_mT": {"whole": {"r²SCAN": 66.2, "LAK": 57.7, "HSE06": 75.5}, "without_the_nucleus_that_adds_most": {"r²SCAN": 3.0, "LAK": 1.9, "HSE06": 3.2}}, "run_times": ["r²SCAN single point with spin, and hyperfine couplings, in VASP (155 atoms): 1,546 s on 16 vCPUs (Intel Xeon).", "LAK single point with spin, and hyperfine couplings, in VASP (155 atoms): 2,376 s on 16 vCPUs (Intel Xeon).", "HSE06 single point with spin, and hyperfine couplings, in VASP (155 atoms): 2,951 s on 32 vCPUs (AMD EPYC)."]}